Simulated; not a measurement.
{"formula": "C12H30Cl3CoN6", "space_group": "R-3", "property": "phonon spectrum", "method": {"name": "harmonic phonons by finite displacements in r²SCAN+rVV10", "program": "Our DFT code for the forces and phonopy 4.13 for the interpolation, with our own scripts for the force constants and sums", "known_error": "In our tests of r²SCAN, 11 of 136 crystals with a measured structure had an imaginary mode, and in 7 crystals whose lowest mode was at 20i to 73i cm⁻¹, VASP's lay within 9 cm⁻¹ of it."}, "notes": ["The force constants are from frozen waves at 4 distinct wavevectors, on a superlattice that is at least 16 Å across.", "The LO–TO splitting is from Born charges and ε∞ found by perturbation theory in our DFT code with r²SCAN.", "The optical frequencies at Γ are without the shift of the longitudinal modes.", "The zone's boundary is listed only where a wave doubles the cell.", "The low modes, which move whole molecules or free atoms against one another, weren't tested against measurement.", "The dispersion's lines are in the reciprocal axes of the conventional cell, and run from Γ up to the wave that doubles the primitive cell. A point with * is interpolated, which is least sure for the lowest branches, and can make a real mode imaginary. At ζ = 0 the longitudinal modes have their shift for that direction. Only the lowest and the highest modes are listed, and … stands for the rest.", "A negative frequency is an imaginary one.", "Wavevectors q are in the reciprocal axes of the conventional cell.", "The remaining notes are on the crystal's structure and ground state.", "In a crystal of molecules, the gap in r²SCAN+rVV10 was typically 35 to 45% narrower than by G₀W₀ in our tests."], "caution": "Some of these results are doubtful; see the notes after them.", "values": {"has_imaginary_modes": true, "most_imaginary_frequency_cm-1": -20, "most_imaginary_at": "Γ", "highest_frequency_cm-1": 3332, "optical_frequencies_at_gamma_cm-1": [-20, 46, 46, 55, 55, 79, 123, 123, 139, 139, 143, 143, 169, 182, 197, 208, 252, 252, 256, 256, 262, 301, 301, 304, 314, 408, 408, 408, 408, 451, 482, 482, 494, 494, 500, 509, 520, 520, 553, 607, 655, 655, 694, 694, 741, 802, 802, 817, 818, 818, 832, 903, 919, 919, 922, 922, 924, 988, 988, 994, 994, 998, 1009, 1037, 1047, 1048, 1048, 1050, 1050, 1083, 1083, 1099, 1099, 1105, 1109, 1123, 1123, 1155, 1155, 1164, 1198, 1220, 1249, 1254, 1254, 1264, 1264, 1290, 1290, 1303, 1303, 1311, 1318, 1341, 1348, 1348, 1349, 1349, 1349, 1391, 1393, 1393, 1402, 1402, 1420, 1449, 1454, 1454, 1468, 1468, 1483, 1490, 1495, 1496, 1496, 1498, 1498, 1517, 1523, 1523, 1528, 1528, 1531, 3038, 3039, 3039, 3040, 3040, 3040, 3055, 3055, 3056, 3056, 3056, 3058, 3091, 3092, 3092, 3094, 3094, 3094, 3112, 3113, 3113, 3117, 3117, 3118, 3293, 3293, 3293, 3293, 3312, 3313], "highest_longitudinal_frequency_at_gamma_cm-1": 3332, "frequencies_at_zone_boundary_cm-1": {"q = (1/2, 0, 1/2)": [-16, 16, 26, 43, 48, 52, 75, 82, 83, 121, 124, 126, 144, 146, 149, 171, 182, 195, 207, 246, 252, 254, 257, 259, 298, 303, 306, 316, 406, 408, 409, 412, 450, 479, 482, 493, 496, 505, 510, 515, 520, 555, 609, 654, 656, 693, 695, 743, 800, 801, 816, 819, 820, 832, 901, 921, 922, 922, 923, 923, 989, 990, 990, 994, 1001, 1007, 1036, 1042, 1048, 1049, 1050, 1056, 1084, 1093, 1097, 1098, 1101, 1111, 1121, 1125, 1154, 1155, 1161, 1196, 1223, 1252, 1252, 1256, 1259, 1264, 1292, 1296, 1299, 1302, 1307, 1318, 1339, 1346, 1349, 1350, 1350, 1353, 1391, 1392, 1394, 1402, 1404, 1416, 1450, 1453, 1457, 1468, 1468, 1482, 1488, 1489, 1498, 1500, 1503, 1503, 1518, 1521, 1522, 1523, 1527, 1535, 3038, 3039, 3039, 3040, 3040, 3041, 3056, 3056, 3056, 3056, 3057, 3057, 3091, 3092, 3092, 3093, 3094, 3094, 3111, 3113, 3114, 3116, 3117, 3118, 3293, 3293, 3294, 3294, 3314, 3316], "q = (0, 1/2, 1)": [1, 41, 44, 45, 50, 66, 66, 86, 90, 114, 117, 119, 140, 145, 152, 168, 191, 191, 207, 247, 253, 253, 258, 260, 298, 303, 307, 317, 406, 408, 409, 412, 450, 479, 482, 493, 496, 505, 510, 515, 520, 555, 609, 654, 655, 693, 694, 743, 799, 802, 815, 819, 820, 832, 902, 920, 922, 923, 923, 923, 989, 989, 990, 992, 1001, 1006, 1036, 1042, 1044, 1049, 1053, 1055, 1089, 1091, 1096, 1098, 1105, 1111, 1117, 1124, 1152, 1157, 1159, 1195, 1223, 1251, 1252, 1256, 1258, 1264, 1291, 1298, 1298, 1302, 1304, 1317, 1339, 1343, 1350, 1351, 1352, 1354, 1392, 1392, 1395, 1402, 1403, 1415, 1451, 1453, 1454, 1468, 1471, 1483, 1486, 1490, 1498, 1500, 1502, 1503, 1518, 1521, 1523, 1523, 1526, 1536, 3039, 3039, 3039, 3040, 3040, 3040, 3056, 3056, 3056, 3056, 3056, 3057, 3091, 3092, 3093, 3093, 3094, 3094, 3111, 3113, 3113, 3117, 3117, 3118, 3293, 3293, 3293, 3294, 3313, 3321], "q = (0, 0, 3/2)": [33, 43, 43, 53, 53, 80, 82, 82, 85, 106, 106, 120, 120, 151, 151, 165, 184, 205, 209, 253, 253, 257, 257, 262, 301, 301, 304, 316, 408, 408, 408, 408, 450, 482, 482, 494, 494, 500, 511, 520, 520, 554, 608, 654, 654, 693, 693, 743, 802, 802, 815, 818, 818, 832, 906, 919, 919, 921, 921, 926, 989, 989, 992, 992, 998, 1007, 1036, 1043, 1043, 1046, 1055, 1055, 1090, 1090, 1098, 1098, 1110, 1110, 1115, 1115, 1157, 1160, 1160, 1192, 1219, 1249, 1254, 1254, 1264, 1264, 1290, 1290, 1302, 1302, 1307, 1318, 1342, 1346, 1347, 1347, 1353, 1353, 1394, 1394, 1395, 1402, 1402, 1419, 1452, 1454, 1454, 1469, 1469, 1484, 1491, 1495, 1497, 1497, 1498, 1498, 1519, 1522, 1522, 1528, 1528, 1532, 3038, 3039, 3039, 3040, 3040, 3040, 3056, 3056, 3056, 3056, 3057, 3058, 3091, 3092, 3092, 3094, 3094, 3094, 3111, 3113, 3113, 3117, 3117, 3119, 3292, 3292, 3294, 3294, 3312, 3332]}, "dispersion_cm-1": {"(ζ, 0, 0)": {"ζ = 0": [-20, 0, 0, 0, 46, 55, 55, 62, 79, 123, 133, 139, 139, 143, 150, 169, 182, 197, 208, "…", 3293, 3293, 3293, 3294, 3312, 3313], "ζ = 3/4*": [20, 33, 45, 49, 55, 62, 72, 78, 85, 112, 116, 122, 134, 148, 152, "…", 3293, 3294, 3294, 3312, 3326], "ζ = 3/2": [1, 41, 44, 45, 50, 66, 66, 86, 90, 114, 117, 119, 140, 145, 152, "…", 3293, 3293, 3294, 3313, 3321]}, "(ζ, ζ, 0)": {"ζ = 0": [-20, 0, 0, 0, 46, 55, 55, 62, 79, 123, 133, 139, 139, 143, 150, 169, 182, 197, 208, "…", 3293, 3293, 3293, 3294, 3312, 3313], "ζ = 1/3*": [-13, 30, 42, 46, 52, 63, 71, 76, 83, 116, 122, 129, 139, 146, 150, "…", 3293, 3294, 3294, 3313, 3319], "ζ = 1/2": [1, 41, 44, 45, 50, 66, 66, 86, 90, 114, 117, 119, 140, 145, 152, "…", 3293, 3293, 3294, 3313, 3321]}, "(0, 0, ζ)": {"ζ = 0": [0, 0, 0, 39, 46, 46, 55, 55, 79, 123, 123, 139, 139, 143, 143, 169, 182, 201, 227, 252, 252, 256, 256, 262, "…", 3118, 3293, 3293, 3293, 3293, 3312, 3332], "ζ = 3/4*": [31, 31, 35, 44, 44, 58, 69, 69, 79, 118, 118, 127, 127, 149, 149, 172, 178, 203, 219, 253, 253, 257, 257, "…", 3118, 3293, 3293, 3294, 3294, 3312, 3332], "ζ = 3/2": [33, 43, 43, 53, 53, 80, 82, 82, 85, 106, 106, 120, 120, 151, 151, 165, 184, 205, 209, 253, 253, 257, 257, "…", 3119, 3292, 3292, 3294, 3294, 3312, 3332]}}, "density_of_states": {"bin_width_cm-1": 200, "percent_of_modes": [11, 7, 9, 4, 10, 13, 13, 13, 0, 0, 0, 0, 0, 0, 0, 15, 4], "percent_imaginary": 0.3}, "mean_frequency_cm-1": null, "zero_point_energy_meV_per_atom": null, "vibrational_entropy_J_per_K_mol_atoms": null, "isochoric_heat_capacity_J_per_K_mol_atoms": null}, "structure": {"cell": {"a": 9.018, "c": 18.615}, "sites": [["N", "18f", 0.1004, 0.2184, 0.9455], ["H", "18f", 0.0171, 0.7544, 0.2568], ["H", "18f", -0.0069, 0.2783, 0.6131], ["H", "18f", 0.0263, 0.8304, 0.691], ["H", "18f", 0.0135, 0.4504, 0.7581], ["H", "18f", 0.0583, 0.1907, 0.8934], ["Co", "3a", 0, 0, 0], ["C", "18f", -0.0081, 0.3792, 0.6451], ["C", "18f", 0.0027, 0.7117, 0.9449], ["Cl", "3b", 0, 0, 0.5], ["Cl", "6c", 0, 0, 0.1961]], "relaxed_in": "r²SCAN+rVV10", "starting_structure": "a measured one from the Crystallography Open Database"}, "ground_state": {"method": "r²SCAN+rVV10", "program": "our DFT code", "energy_above_hull_meV_per_atom": 122, "magnetic_order": "none"}, "notes_on_the_results": {"notes": ["There are imaginary modes at 2 of the 4 wavevectors that were calculated. The lowest calculated mode is 20i cm⁻¹ at Γ. It has 93% of its kinetic energy on Cl, and moves the atoms mostly along c. Cl moves furthest. So the crystal would probably distort at 0 K, unless zero-point motion prevents it. Heat can make such a structure stable, which harmonic phonons can't show.", "The sums over the modes don't count as values, since they need every mode to be real. With every imaginary mode, which is 0.3% of all, taken as a real one of the same size, the sums over the zone give a mean frequency of 1306 cm⁻¹, a zero-point energy of 242.8 meV per atom, and at 298 K an entropy of 8.3 and a heat capacity of 7.6 J/(K·mol of atoms). The lowest gap in the spectrum runs from 90 to 106 cm⁻¹.", "The remaining notes are on the crystal's structure and ground state.", "The crystal's relaxation moved far from the starting structure.", "Its volume ends 6% larger and its cell's c ends 11% longer than in the measured structure from which it began, which is beyond the usual error."]}, "run_times": {"this_property": ["Our DFT code, r²SCAN+rVV10 single point, 240 runs: from 8 s (52 atoms, 4×4×4 k-mesh) to 44 s (104 atoms, 32 k-points) on 16 vCPUs, summing to 92 min.", "Our DFT code, r²SCAN DFPT permittivity and Born charges with their ground state (52 atoms, 50 k-points, further k-points of its own for the field's response): 19 s on 16 vCPUs (AMD EPYC).", "phonopy, phonon spectrum and thermal properties from given force constants (52 atoms): 18 s on 4 vCPUs (AMD EPYC).", "phonopy, phonon density of states from given force constants (52 atoms): 7 s on 4 vCPUs (AMD EPYC).", "phonopy, phonon dispersion from given force constants (52 atoms): 2 s on 4 vCPUs (AMD EPYC).", "Together these used 25 vCPU-hours."]}}